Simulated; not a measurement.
{"formula": "LiOH·H2O", "space_group": "C2/m", "property": "Seebeck coefficient against doping and temperature", "of": {"carriers": "electrons"}, "method": {"name": "Boltzmann equation at a constant relaxation time, on HSE06's bands with spin–orbit coupling, as our own script fitted them to its levels and r²SCAN's", "program": "The DFT code and BoltzTraP2 26.3.1", "known_error": "In our only tests with gaps over 1 eV in r²SCAN, on three oxides and TiCoSb, whose gaps reach 2.2 eV, it fell short of all 14 measured coefficients, typically by a third."}, "notes": ["BoltzTraP2 interpolated the bands from 399 k-points that symmetry leaves distinct, and misses further points near the edges by about 1 meV.", "Each mass is that of one parabolic band with as many electrons and the same conductivity or Seebeck coefficient.", "The values without an axis are for grains of all orientations side by side. In so low a symmetry the axes are the conductivity's principal ones, which are found anew at each doping and temperature.", "While one sign of carrier conducts, the coefficient depends on how the relaxation time changes with energy, and not on its length. The second set of values has scattering in proportion to the density of states, which in doped crystals missed measurements by more, nearly always falling short, and sometimes had the wrong sign.", "The highest power factor is sought among the dopings of 10¹⁷ to 10²¹ per cm³ that give the coefficient the carriers' own sign, and leave the Fermi level within 0.5 eV of the gap.", "Doping only moves the Fermi level in the static crystal's bands, which is crude at 10²¹ per cm³. Phonon drag and polarons are left out, and whether the crystal can be so doped or so heated isn't calculated.", "The remaining notes are on the crystal's structure and ground state.", "The gap in r²SCAN+rVV10 is typically 20 to 30% too narrow, by our tests."], "caution": "Some of these results are doubtful; see the notes after them.", "structure": {"cell": {"a": 7.25, "b": 8.207, "c": 3.127, "beta": 109.19}, "sites": [["Li", "4g", 0, 0.1524, 0], ["O", "4h", 0, 0.2935, 0.5], ["O", "4i", 0.2158, 0, 0.0976], ["H", "4i", 0.2395, 0, 0.8108], ["H", "8j", 0.1127, 0.3687, 0.6457]], "relaxed_in": "r²SCAN+rVV10", "starting_structure": "a calculated one from the Materials Project"}, "values": {"net_doping_per_cm3": [1e+18, 1e+19, 1e+20, 1e+21], "seebeck_coefficient_microvolt_per_K": {"300 K": [-419, -227, -76, null], "600 K": [-509, -313, -135, null], "900 K": [-562, -365, -179, null]}, "seebeck_coefficient_with_scattering_by_density_of_states_microvolt_per_K": {"300 K": [-370, -183, -51, null], "600 K": [-461, -266, -98, null], "900 K": [-513, -317, -136, null]}, "seebeck_coefficient_by_axis_microvolt_per_K": {"best conducting": {"300 K": [-419, -227, -76, null], "600 K": [-510, -314, -136, null], "900 K": [-564, -367, -181, null]}, "second": {"300 K": [-418, -226, -75, null], "600 K": [-508, -312, -134, null], "900 K": [-561, -364, -178, null]}, "third": {"300 K": [-418, -226, -76, null], "600 K": [-508, -312, -135, null], "900 K": [-562, -365, -178, null]}}, "conductivity_over_relaxation_time_1e18_per_ohm_m_s": {"300 K": [0.05, 0.5, 4.8, null], "600 K": [0.049, 0.49, 4.8, null], "900 K": [0.048, 0.48, 4.7, null]}, "conductivity_over_relaxation_time_by_axis_1e18_per_ohm_m_s": {"best conducting": {"300 K": [0.058, 0.58, 5.6, null], "600 K": [0.057, 0.57, 5.6, null], "900 K": [0.056, 0.56, 5.5, null]}, "second": {"300 K": [0.046, 0.46, 4.5, null], "600 K": [0.045, 0.45, 4.4, null], "900 K": [0.044, 0.44, 4.3, null]}, "third": {"300 K": [0.046, 0.45, 4.4, null], "600 K": [0.044, 0.44, 4.3, null], "900 K": [0.043, 0.43, 4.2, null]}}, "fermi_level_above_the_conduction_band_bottom_eV": {"300 K": [-0.06, 0.01, 0.13, null], "600 K": [-0.18, -0.05, 0.12, null], "900 K": [-0.31, -0.13, 0.09, null]}, "conductivity_mass_in_electron_masses": {"300 K": [0.56, 0.57, 0.58, null], "600 K": [0.58, 0.58, 0.59, null], "900 K": [0.59, 0.59, 0.6, null]}, "seebeck_mass_in_electron_masses": {"300 K": [0.56, 0.56, 0.57, null], "600 K": [0.56, 0.56, 0.57, null], "900 K": [0.57, 0.57, 0.57, null]}, "highest_power_factor_over_relaxation_time_1e10_W_per_m_K2_s": {"300 K": 3.1, "600 K": 8.7, "900 K": 16}, "doping_at_that_power_factor_per_cm3": {"300 K": 4e+19, "600 K": 1e+20, "900 K": 2e+20}, "seebeck_coefficient_at_that_power_factor_microvolt_per_K": {"300 K": -129, "600 K": -130, "900 K": -134}, "gap_of_these_bands_eV": 6.8}, "ground_state": {"method": "r²SCAN+rVV10", "program": "dft", "energy_above_hull_meV_per_atom": 0, "magnetic_order": "none"}, "notes_on_the_results": {"notes": ["The bands are r²SCAN's, corrected by a fit to HSE06's own levels at 76 k-points. Near the edges the fit misses a point that is left out of it by about 1 meV, on average.", "The bands have a gap of 6.80 eV, against a gap of 5.56 eV in r²SCAN with spin–orbit coupling.", "Within 0.3 eV of their bottom, the conduction bands have minima at Γ (one valley).", "A null Seebeck coefficient at one doping is where the Fermi level would lie over 0.5 eV beyond the gap, which wasn't calculated.", "The remaining notes are on the crystal's structure and ground state.", "Learned potentials relaxed some other structures of this formula and put them higher, and DFT didn't calculate them, so one may still be lower."]}, "run_times": {"this_property": ["r²SCAN single point, 2 runs (12 atoms): 7 s (112 k-points) and 11 s (432 k-points) on 4 vCPUs (AMD EPYC).", "r²SCAN single point with band energies (12 atoms, 112 k-points, bands at 209 k-points): 6 s on 16 vCPUs (AMD EPYC).", "r²SCAN single point with band energies (12 atoms, 112 k-points, bands at 20 k-points): 7 s on 4 vCPUs (AMD EPYC).", "r²SCAN+SOC single point with band energies, 4 runs (12 atoms, 112 k-points): from 3 s (bands at 46 k-points) to 8 s (bands at 265 k-points) on 16 vCPUs (AMD EPYC), summing to 23 s.", "Gaussian-process model of a hybrid's correction to the bands, 3 runs: 1 to 2 s each on 4 vCPUs (Intel Xeon), summing to 5 s.", "HSE06+SOC single point with band energies, 2 runs (12 atoms, 81 k-points, light settings): 22 s (bands at 28 k-points) and 25 s (bands at 20 k-points) on 16 vCPUs (AMD EPYC).", "BoltzTraP2, band interpolation and Boltzmann transport (12 atoms, 7 bands, 399 irreducible k-points): 8 s on 4 vCPUs (Intel Xeon).", "BoltzTraP2, band interpolation and search for valleys (12 atoms, 7 bands, 399 irreducible k-points): 5 s on 4 vCPUs (Intel Xeon).", "Together these used 23 vCPU-minutes."]}}